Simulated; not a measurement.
{"formula": "C6H4N2O", "space_group": "P2_1/c", "property": "spin–orbit splittings at the band edges", "method": {"name": "r²SCAN with spin–orbit coupling", "program": "dft", "known_error": "In our tests on 11 semiconductors with no atom heavier than tellurium, r²SCAN's split-off energies were typically 5% under the measured ones (in Carrier and Wei, arXiv:cond-mat/0403409), while its gaps are usually too narrow, and its spin splittings have had only one test against measurement (Sakano et al., arXiv:1205.3005)."}, "notes": ["The bands, and so the gap, were made self-consistent with spin–orbit coupling, with no atom moved.", "The crystal has an inversion, which with time reversal keeps every level twofold, so no band's spins are split.", "Coordinates of k are in the reciprocal axes of the conventional cell.", "The remaining notes are on the crystal's structure and ground state.", "In a crystal of molecules, the gap in r²SCAN+rVV10 was typically 35 to 45% narrower than by G₀W₀ in our tests."], "structure": {"cell": {"a": 7.708, "b": 5.955, "c": 11.332, "beta": 88.79}, "sites": [["C", "4e", 0.0913, 0.2287, 0.3915], ["C", "4e", 0.1876, 0.112, 0.956], ["C", "4e", 0.2355, 0.158, 0.0719], ["C", "4e", 0.2348, 0.5942, 0.4055], ["C", "4e", 0.3264, 0.4995, 0.6338], ["C", "4e", 0.3255, 0.7469, 0.4707], ["H", "4e", 0.2016, 0.1845, 0.6143], ["H", "4e", 0.2007, 0.6348, 0.3158], ["H", "4e", 0.372, 0.0255, 0.2223], ["H", "4e", 0.3717, 0.5924, 0.9381], ["O", "4e", 0.4511, 0.6518, 0.1444], ["N", "4e", 0.0123, 0.0974, 0.3398], ["N", "4e", 0.3697, 0.7011, 0.5842]], "relaxed_in": "r²SCAN+rVV10", "starting_structure": "a measured one from the Crystallography Open Database"}, "values": {"r²SCAN_gap_without_the_coupling_eV": 2.64, "r²SCAN_gap_with_the_coupling_eV": 2.64, "valence_top_at": "Γ", "conduction_bottom_at": "near k = (0, 0.46, 0)", "valence_spin_splitting_meV": 0, "valence_spin_splitting_coefficient_α_eV_Å": 0, "conduction_spin_splitting_meV": 0, "conduction_spin_splitting_coefficient_α_eV_Å": 0}, "ground_state": {"method": "r²SCAN+rVV10", "program": "dft", "energy_above_hull_meV_per_atom": 423, "magnetic_order": "none"}, "notes_on_the_results": {"notes": ["Without the coupling, neither edge is a threefold level that lies clear of the other bands, so no split-off energy is given.", "The remaining notes are on the crystal's structure and ground state.", "Its volume ends 6% smaller than in the measured structure from which it began. The calculation leaves out thermal and zero-point expansion."]}, "run_times": {"this_property": ["r²SCAN single point (52 atoms, 18 k-points): 21 s on 4 vCPUs (Intel Xeon Platinum 8488C).", "r²SCAN single point (52 atoms, 80 k-points): 17 s on 16 vCPUs (Intel Xeon).", "r²SCAN single point with band energies, 3 runs (52 atoms, 18 k-points): from 5 s (bands at 10 k-points) to 25 s (bands at 71 k-points) on 16 vCPUs, summing to 38 s.", "r²SCAN+SOC single point with band energies (52 atoms, 18 k-points, with a search for the band edges over many further k-points): 15 s on 16 vCPUs (AMD EPYC).", "Together these used 20 vCPU-minutes."]}}